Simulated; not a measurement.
{"formula": "Nb3Fe8Cu", "space_group": "R3m", "property": "Bader charges", "method": {"name": "r²SCAN, with Bader's analysis of the density", "program": "our DFT code", "known_error": "In our tests on over 100 crystals, our DFT code's and VASP's mean charges of an element differed by 0.01 e in the median, and by about 0.3 e at most, in perchlorates, where our DFT code's match a calculation with all the electrons."}, "notes": ["Sites are numbered by element in the order of the structure's list, and are given only where an element's atoms differ by 0.05 e or more.", "A Bader charge is not an oxidation state: in a salt it's usually smaller, and in an alloy it also counts how the atoms share the space.", "Our own script averages the atoms' charges, and gives any maximum of the density on a bond between two like atoms of a non-metal or metalloid to those atoms.", "Electrons between the atoms, as in an electride, count as an atom's unless the density has a maximum there.", "The remaining notes are on the crystal's structure and ground state.", "r²SCAN puts the magnetic metals Cr, Fe and Co too low in energy beside many of their compounds, so one that has been made can seem unstable, most of all where that element is among its competing phases.", "r²SCAN can give a metal moments that are too large, or that the real one lacks, and can choose the wrong order."], "values": {"mean_charges_e": {"Nb": 0.96, "Fe": -0.33, "Cu": -0.22}, "charges_of_unlike_sites_e": {"Nb1": 1.01, "Nb2": 0.91, "Nb3": 0.95, "Fe1": -0.25, "Fe2": -0.41, "Fe3": -0.35, "Fe4": -0.31}, "mean_basin_volumes_Å3": {"Nb": 14.6, "Fe": 12.6, "Cu": 13.5}}, "structure": {"cell": {"a": 4.811, "c": 23.656}, "sites": [["Nb", "3a", 0, 0, 0], ["Nb", "3a", 0, 0, 0.1271], ["Nb", "3a", 0, 0, 0.5073], ["Fe", "3a", 0, 0, 0.3149], ["Fe", "3a", 0, 0, 0.8146], ["Fe", "9b", 0.1663, 0.8337, 0.3976], ["Fe", "9b", 0.1673, 0.8327, 0.8988], ["Cu", "3a", 0, 0, 0.6281]], "relaxed_in": "r²SCAN", "starting_structure": "a calculated one from the Alexandria database"}, "ground_state": {"method": "r²SCAN", "program": "our DFT code", "energy_above_hull_meV_per_atom": 54, "magnetic_order": "ferrimagnetic"}, "run_times": {"this_property": ["Our DFT code, r²SCAN single point with Bader charges (12 atoms, 500 k-points, spin-polarised): 60 s on 16 vCPUs (AMD EPYC)."]}}